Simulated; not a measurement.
{"material": "amorphous Si₄₁Mg₃₁Al₂₈ oxide", "nominal_atomic_percent": {"Al": 10.98, "Mg": 12.16, "O": 60.78, "Si": 16.08}, "how_its_cells_were_made": "The learned potential PET-MAD-S 1.6 cooled 6 melts of about 100 atoms (starting temperature 3700 to 4200 K) at 80 to 92 K/ps, with its pressure corrected to DFT's, to 45% of their starting temperature, and then to 300 K in a few ps. VASP, in r²SCAN+rVV10 without spin, then relaxed each glass's atoms and volume at 0 K. Springs kept the hot anions from pairing. So fast a quench leaves more disorder than a real glass has, and the composition may really crystallise or unmix.", "cell": "Number 1 of 6. One cell's values scatter about the glass's.", "atoms_in_the_cell": {"Al": 10, "Mg": 12, "O": 59, "Si": 16}, "structure": {"method": "A learned potential's quench, last relaxed in r²SCAN+rVV10 by our DFT code.", "cubic_cell_side_angstrom": 10.792, "positions_angstrom": {"Al": [[9.36, 9.52, 4.48], [0.36, 3.26, 10.22], [5.25, 3.42, 2.16], [4.76, 6.31, 0.61], [5.74, 6.33, 3.32], [4.28, 5.71, 6.67], [9.05, 8.27, 10.02], [7.51, 2.13, 0.7], [3.93, 1.6, 9.4], [1.62, 5.8, 6.73]], "Mg": [[0.9, 0.87, 5.65], [9.6, 0.81, 9.86], [1.32, 5.83, 0.51], [0.87, 9.93, 2.84], [5.42, 0.39, 1.3], [1.88, 8.75, 5.31], [9.49, 5.93, 7.61], [10.56, 8.65, 7.37], [2.92, 4.88, 3.7], [3.74, 9.22, 10.61], [6.62, 1.04, 3.86], [9.99, 3.28, 7.28]], "O": [[6.55, 3.08, 6.05], [7.7, 10.52, 4.85], [9.08, 5.84, 2.32], [6.35, 3.0, 3.5], [2.66, 1.36, 4.97], [5.3, 0.68, 8.85], [10.46, 2.42, 5.53], [9.76, 7.41, 8.69], [2.18, 0.92, 2.51], [10.53, 4.48, 0.57], [5.63, 5.03, 7.5], [9.17, 7.98, 3.71], [8.87, 1.71, 3.61], [6.13, 5.33, 4.68], [3.74, 7.74, 1.21], [2.13, 9.36, 9.35], [3.38, 9.62, 6.98], [2.91, 5.22, 5.59], [0.2, 4.91, 7.02], [6.05, 6.98, 10.5], [0.32, 9.97, 4.75], [1.38, 2.08, 0.22], [9.72, 10.24, 2.72], [3.84, 3.3, 9.28], [7.56, 8.91, 9.36], [4.1, 6.82, 3.64], [3.45, 5.55, 10.59], [3.0, 5.6, 7.98], [0.9, 7.68, 0.18], [8.3, 4.46, 7.49], [2.04, 6.03, 2.37], [6.89, 7.36, 2.63], [6.66, 2.83, 8.6], [8.51, 4.06, 4.68], [9.49, 1.44, 0.94], [3.57, 0.62, 0.2], [4.89, 8.63, 8.89], [2.63, 1.01, 8.43], [8.83, 8.02, 0.93], [10.39, 3.67, 3.0], [6.12, 9.44, 6.67], [4.74, 0.73, 3.21], [4.53, 7.4, 6.47], [7.66, 1.07, 10.05], [5.72, 2.36, 0.86], [7.68, 0.55, 7.48], [1.45, 4.49, 9.64], [3.65, 3.1, 3.02], [2.21, 8.61, 3.33], [7.34, 0.68, 1.98], [8.12, 3.64, 1.32], [10.23, 2.43, 9.01], [10.26, 9.71, 9.86], [0.87, 10.34, 7.23], [1.34, 10.2, 0.83], [5.25, 5.19, 1.93], [5.6, 9.54, 0.33], [8.95, 9.18, 6.37], [1.13, 7.47, 6.51]], "Si": [[7.58, 10.08, 6.42], [6.17, 8.51, 10.02], [4.78, 8.75, 7.26], [2.27, 10.34, 7.98], [8.5, 7.36, 2.38], [6.79, 1.22, 8.69], [9.47, 4.39, 1.79], [8.96, 0.75, 2.27], [2.11, 0.88, 0.89], [2.96, 7.37, 2.62], [9.65, 2.98, 4.25], [3.02, 4.65, 9.32], [3.36, 1.53, 3.57], [0.87, 9.13, 10.43], [6.78, 3.94, 7.46], [6.89, 3.93, 4.71]]}}, "density": {"method": "The volume that VASP's r²SCAN+rVV10 gave after the learned potential's quench.", "known_error": "It was 4% from the measured density (root mean square) in 45 oxide glasses and dense films.", "g_per_cm3": 2.58}, "thermal_conductivity": {"method": "Calculated by the harmonic theory of Allen and Feldman, in r²SCAN+rVV10 without spin, by our plane-wave PAW DFT code. That relaxed the cell's atoms again at its volume, to 0.003 eV/Å, and found its force constants by perturbation theory, at 500 eV and Γ. They were interpolated to 4×4×4 wavevectors, with the long-ranged forces of the Born charges. A mode's diffusivity sums its couplings to the others by the heat flux, and we gave that sum's delta function a Gaussian's standard deviation of 1.5 meV, which is four spacings of the lower half of the modes. The modes have Bose–Einstein statistics, and the structure is frozen at every temperature. Anharmonicity, the long free paths of sound waves, any electrons' heat and a film's interfaces are left out.", "known_error": "It usually reads low, and it failed its check on films. For about 55 bulk oxide glasses at room temperature, it gave a median 0.8 of the measured value, and 0.65 to 1.1 for eight in ten. About a quarter of those were measured as diffusivities, which we multiplied by our own heat capacities. For 19 oxide and nitride films the median was 0.8 too, but that range was 0.5 to 1.6, and it predicted the changes between one laboratory's films no better than assuming none. In–Zn and In–Ga–Zn oxides read 0.45 to 0.75, and no oxide of Hf or Zr could be checked. Other temperatures are nearly unchecked, and the cold values can be much lower still, as Si₃N₄'s was at 100 K.", "at_300_k_w_per_m_k": 1.08, "along_x_y_and_z_at_300_k_w_per_m_k": [1.2, 1.04, 1.01], "by_temperature_w_per_m_k": {"100 K": 0.502, "150 K": 0.733, "200 K": 0.893, "250 K": 1.0, "300 K": 1.08, "400 K": 1.19, "500 K": 1.24, "600 K": 1.28}}, "dielectric_response": {"method": "Perturbation theory in r²SCAN+rVV10 by our DFT code, on a shifted 2×2×2 mesh, with the ions' part from the harmonic modes at Γ. One soft mode can dominate that part in a cell.", "known_error": "These weren't themselves checked against measurements. In 356 oxide cells both constants were a median 2% above those of a method in VASP, whose static constant erred by about 25% against measured oxides. That one was 1.6 to 1.8 times too high for five of nine films with much La or Zr, and only 0.4 to 0.6 of the four highest measured constants, those of Nb₂O₅, SrTa₂O₆, LaLuO₃ and a bismuth borate.", "electronic_dielectric_constant": 2.44, "static_dielectric_constant": 6.01, "mean_born_charges_e": {"Al": 2.65, "Mg": 1.99, "O": -1.69, "Si": 3.07}}, "run_times": ["r²SCAN+rVV10 relaxation, perturbation theory with a field and Allen–Feldman sums in our DFT code (97 atoms): 396 s on 16 vCPUs (AMD EPYC)."]}